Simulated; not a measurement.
{"formula": "LaY3", "space_group": "R-3m", "property": "orbital make-up of the electronic states", "method": {"name": "r²SCAN, with Löwdin's projections of the states", "program": "our DFT code", "known_error": "In our tests on 61 crystals, our DFT code and VASP agreed within 0.05 eV on a centre and 1 point on a share nine times in ten, but another choice of orbitals often changes a share by 10 to 60% of itself, and typically moves a centre by 0.1 eV, or by 0.3 for an early metal's d and 0.7 for a metal's p."}, "notes": ["Our DFT code projects the states on free atoms' orbitals, made orthogonal by Löwdin's method, and our own script averages over energy, so counts and shares are approximate.", "A shell's centre is the mean energy of the middle 80% of its filled states, over all its element's atoms, and its marks are the means around their 10% and 90% points. Its count includes its share of the bonds, so a formally empty shell has one too.", "Energies are from the Fermi level, and states are counted down to −12 eV, or −17 for La 5d and Y 4d. A shell may have gaps between its marks, so its centre is a mean and needn't be a level. Weight in a distant band can pull a mark far out, and the centre too.", "Densities of states are of both spins, and are converged to about 5%, except beside narrow peaks and in dips. Those at the Fermi level are averaged over about 0.1 eV, so beside a steep edge they take in its tail.", "The rest of the states lies in shells that aren't named, such as most elements' outer s, or in no orbital, as between the atoms. Most metals' empty p shells aren't projected on, so their neighbours' counts and shares take in part of that weight.", "The d shells of La and Y are wide enough to take in part of the neighbours' states, so their weight in the filled states and at the Fermi level can be too high.", "The f shell of La is empty in the free atom, so its count is mixed in from other states, and its weight in the filled states and at the Fermi level depends much on the projection.", "The remaining notes are on the crystal's structure and ground state.", "r²SCAN can give a metal moments that are too large, or that the real one lacks, and can choose the wrong order."], "structure": {"cell": {"a": 7.38, "c": 26.708}, "sites": [["La", "3a", 0, 0, 0], ["La", "6c", 0, 0, 0.2215], ["Y", "9e", 0.5, 0, 0], ["Y", "18h", 0.1647, 0.8353, 0.5563]], "relaxed_in": "r²SCAN", "starting_structure": "a calculated one from the Alexandria database"}, "values": {"filled_shells": {"La 5d": {"electrons_per_atom": 2.5, "centre_eV": -1.07, "lower_mark_eV": -2.1, "upper_mark_eV": -0.3}, "La 4f": {"electrons_per_atom": 0.1, "centre_eV": -0.59, "lower_mark_eV": -1.4, "upper_mark_eV": -0.1}, "Y 4d": {"electrons_per_atom": 1.9, "centre_eV": -0.93, "lower_mark_eV": -1.9, "upper_mark_eV": -0.2}}, "states_at_the_fermi_level_per_eV_per_atom": 1.04, "mean_states_per_eV_per_atom_in_ranges_from_the_fermi_level": {"−1.5 to 0 eV": 1.27, "−0.3 to 0 eV": 1.14, "0 to 0.3 eV": 1.01, "0 to 1.5 eV": 1.59}, "shares_at_the_fermi_level_percent": {"Y 4d": 66, "La 5d": 20, "La 4f": 3, "the rest": 11}, "states_at_the_fermi_level_per_eV_per_atom_of_its_element": {"La 5d": 0.85, "La 4f": 0.12, "Y 4d": 0.92}}, "ground_state": {"method": "r²SCAN", "program": "our DFT code", "energy_above_hull_meV_per_atom": 23, "magnetic_order": "antiferromagnetic"}, "notes_on_the_results": {"notes": ["Within 1.5 eV of the Fermi level the density of states, per eV and atom and averaged over about 0.1 eV, is highest (2.04) at +1.10 eV. Within 1.5 eV of the Fermi level it is lowest (0.93) at the lower end of that range."]}, "run_times": {"this_property": ["Our DFT code, r²SCAN single point with density of states (12 atoms, 6×6×6 k-mesh, 11×11×11 k-mesh for the density of states, spin-polarised): 12 min on 16 vCPUs (Intel Xeon)."]}}